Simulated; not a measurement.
{"formula": "Rb2UCl5F", "space_group": "Cm", "property": "effective masses", "method": {"name": "r²SCAN+U without spin–orbit coupling or phonons, as the bare bands' conductivity masses, averaged over each edge's carriers at 300 K", "program": "The DFT code and BoltzTraP2 26.3.1"}, "notes": ["A carrier's mass is the harmonic mean over directions.", "The distance to the next band is the least at one k-point, among the states within 0.1 eV of the edge.", "A density-of-states mass is that of one band with both spins which would hold as many carriers.", "The moments are held in their order, which a real crystal may have lost at 300 K. Another order, even of nearly the same energy, can halve or double a heavy mass.", "Values are capped at 50 mₑ. A heavier mass is only rough, and the interpolation's noise can make it far too light.", "These masses can depend strongly on the U, and with the same U two codes differed by a quarter in one of our tests. Real carriers in such a crystal may hop as small polarons, which are left out.", "In reality an actinide's 5f bands are much changed by spin–orbit coupling and by correlation, which are left out, so the figures for any edge that is made of them are only a rough guide.", "Coordinates of k are in the reciprocal axes of the conventional cell.", "The remaining notes are on the crystal's structure and ground state.", "The ground state's moments on uranium are the spins alone, without the orbital moments that spin–orbit coupling brings. The real moments on uranium, and their order, may be quite different, or they may vanish.", "An order of f orbitals can distort a crystal far more here than it really does.", "In our tests on UO₂, CeO₂ and CeF₃, the gap in r²SCAN+U was about 1 to 3 eV too narrow (against the measured gaps in Chen and Kaltsoyannis, J. Phys. Chem. C 126, 11426, 2022; Lukens et al., Chemical Science, 2023; and Itoh et al., Journal of Luminescence, 2009).", "With spin–orbit coupling a gap in r²SCAN+U is usually too narrow, so it needn't be nearer the real one than the gap without.", "r²SCAN+U can choose the wrong magnetic order, or give one to a crystal that really has none."], "caution": "Some of these results are doubtful; see the notes after them.", "structure": {"cell": {"a": 12.477, "b": 7.518, "c": 7.631, "beta": 127.58}, "sites": [["Rb", "2a", 0, 0, 0], ["Rb", "2a", 0.4946, 0, 0.5264], ["U", "2a", 0.2456, 0, 0.7817], ["Cl", "2a", 0.504, 0, 0.9674], ["Cl", "4b", 0.2096, 0.2453, 0.4994], ["Cl", "4b", 0.2888, 0.2488, 0.0659], ["F", "2a", 0.0446, 0, 0.6657]], "relaxed_in": "r²SCAN+U (U = 1 eV on uranium)", "starting_structure": "a calculated one from the Alexandria database"}, "values": {"electron_mass_mₑ": 22, "electron_masses_by_direction_mₑ": {"at 19° from a": 18, "along b": 22, "at 19° from the normal to the ab plane": 30}, "electron_density_of_states_mass_mₑ": 11, "effective_density_of_conduction_states_at_300_K_per_cm3": 8.6e+20, "conduction_bottom_at": "zone-boundary point k = (0.5, 0.5, 0)", "distance_to_the_next_conduction_band_of_its_spin_eV": 0.0, "distance_to_the_conduction_bottom_of_the_other_spin_eV": 0.78, "hole_mass_mₑ": 29, "hole_masses_by_direction_mₑ": {"along b": 15, "at 5° from the normal to the bc plane": 42, "at 5° from c": "over 50"}, "hole_density_of_states_mass_mₑ": 8.5, "effective_density_of_valence_states_at_300_K_per_cm3": 6.2e+20, "valence_top_at": "zone-boundary point k = (1, 0, −0.5)", "distance_to_the_next_valence_band_of_its_spin_eV": 0.08, "distance_to_the_valence_top_of_the_other_spin_eV": 1.79}, "ground_state": {"method": "r²SCAN+U", "program": "dft", "energy_above_hull_meV_per_atom": 26, "magnetic_order": "ferromagnetic", "kind_of_order_is_decided_in_this_method": false}, "notes_on_the_results": {"notes": ["Holes, whose edge lies at the zone-boundary point k = (1, 0, −0.5): 15.1 mₑ along b, 42.4 at 5° from the normal to the bc plane and 77 at 5° from c, with a harmonic mean of 29.2. Their density-of-states mass, that of one band with both spins which would hold as many carriers as all their valleys do, is 8.48 mₑ. At the edge's own wavevector, the next band of its spin lies 0.21 eV lower. Among the states within 0.1 eV of the edge, that vertical distance falls to about 0.08 eV. The other spin's edge lies about 1.79 eV lower.", "HSE06 puts the conduction bottom at zone-boundary point k = (1, 0, 0), so the electrons' masses may differ from these.", "The gap of these bands, 2.02 eV, is well under HSE06's, 3.39, so their edges may be other states than the real ones, or have other shapes.", "The remaining notes are on the crystal's structure and ground state.", "The crystal's relaxation moved far from the starting structure.", "The crystal's relaxation began in space group I4mm with 9 atoms in the primitive cell, and didn't keep that symmetry.", "The magnetic order is undecided, since the lowest states are too close to rank with confidence. The spins lie 7.3 Å or more apart and hardly couple, so they would be paramagnetic at all but the lowest temperatures."], "on_the_method": {"known_error": "We have no test on magnets or on bands as narrow as its electrons' and holes', whose masses depend strongly on the functional and the U, and whose real carriers often hop as small polarons."}}, "run_times": {"this_property": ["r²SCAN+U single point with band energies, 4 runs (9 atoms, 144 k-points, spin-polarised): from 58 s (bands at 57 k-points) to 2.7 min (bands at 320 k-points) on 16 vCPUs (Intel Xeon), summing to 7.7 min.", "BoltzTraP2, band interpolation and Boltzmann transport (9 atoms, 5 bands, 190 irreducible k-points): 4 s on 4 vCPUs (AMD EPYC).", "Together these used 2.0 vCPU-hours."]}}